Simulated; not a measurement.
{"formula": "CsBa2Al2F11", "space_group": "I4/mmm", "property": "Bader charges", "method": {"name": "r²SCAN, with Bader's analysis of the density", "program": "our DFT code", "known_error": "In our tests on over 100 crystals, our DFT code's and VASP's mean charges of an element differed by 0.01 e in the median, and by about 0.3 e at most, in perchlorates, where our DFT code's match a calculation with all the electrons."}, "notes": ["A Bader charge is not an oxidation state: in a salt it's usually smaller, and in an alloy it also counts how the atoms share the space.", "Our own script averages the atoms' charges, and gives any maximum of the density on a bond between two like atoms of a non-metal or metalloid to those atoms.", "The remaining notes are on the crystal's structure and ground state.", "The gap of a halide in r²SCAN is typically 25 to 35% too narrow, by our tests."], "values": {"mean_charges_e": {"Cs": 0.95, "Ba": 1.75, "Al": 2.63, "F": -0.88}, "mean_basin_volumes_Å3": {"Cs": 35.5, "Ba": 22.9, "Al": 3.0, "F": 14.7}}, "structure": {"cell": {"a": 5.979, "c": 14.575}, "sites": [["Cs", "2a", 0, 0, 0], ["Ba", "4d", 0, 0.5, 0.25], ["Al", "4e", 0, 0, 0.3763], ["F", "2b", 0, 0, 0.5], ["F", "4e", 0, 0, 0.2499], ["F", "16m", 0.2129, 0.2129, 0.37]], "relaxed_in": "r²SCAN", "starting_structure": "a calculated one, made by putting other elements into a structure from the Materials Project or the Crystallography Open Database and relaxing it with the learned potential PET-OMat"}, "ground_state": {"method": "r²SCAN", "program": "our DFT code", "energy_above_hull_meV_per_atom": 0, "magnetic_order": "none"}, "notes_on_the_results": {"notes": ["The basins leave out 4% of the cell, where the density is under 0.001 electrons per bohr³."]}, "run_times": {"this_property": ["Our DFT code, r²SCAN single point with Bader charges (16 atoms, 147 k-points): 23 s on 4 vCPUs (Intel Xeon)."]}}